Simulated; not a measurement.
{"formula": "SrAuNpTe3", "space_group": "Cmcm", "property": "electric field gradients and quadrupole couplings", "method": {"name": "r²SCAN+rVV10", "program": "dft", "known_error": "These runs use the DFT code's usual PAW data, as the ground state did."}, "notes": ["The gradients are for atoms at rest. Vzz is the tensor's principal value of largest size. A coupling is the size of eQVzz/h, for the isotope's tabulated quadrupole moment Q (Stone, IAEA, INDC(NDS)-0833, 2021). A site's number counts its element's sites in the structure's order.", "Spin–orbit coupling is left out, which can move the gradients at and beside Au, Np and Te. In our tests it moved some heavy elements' by next to nothing, and Bi's in Bi₂Se₃ by over half.", "The gradients are those of the magnetic state, whose order, uneven filling of the orbitals or slight distortion can give a site a gradient or an asymmetry that the structure's symmetry forbids. Where it makes a site's atoms differ, the largest is given. An NQR line leaves out the hyperfine field of that order, which would split it.", "The remaining notes are on the crystal's structure and ground state.", "A partly filled 5f shell has several states in r²SCAN, and a calculation can end in one that is up to 0.1 eV per atom above the lowest, with another gap and another ranking of the magnetic orders.", "The ground state's moments on neptunium are the spins alone, without the orbital moments that spin–orbit coupling brings. The real moments on neptunium, and their order, may be quite different, or they may vanish.", "Spin–orbit coupling, which is left out, splits the 5f bands of neptunium, and may change the band gap markedly.", "With moments on an open 5f shell, the gap in r²SCAN+rVV10 was typically one to two thirds of HSE06's in our tests, both without spin–orbit coupling, which may narrow them.", "r²SCAN+rVV10 can choose the wrong magnetic order, or give one to a crystal that really has none."], "caution": "Some of these results are doubtful; see the notes after them.", "structure": {"cell": {"a": 4.393, "b": 14.81, "c": 11.468}, "sites": [["Sr", "4c", 0, 0.2393, 0.25], ["Au", "4c", 0, 0.531, 0.25], ["Np", "4a", 0, 0, 0], ["Te", "4c", 0, 0.9109, 0.25], ["Te", "8f", 0, 0.3535, 0.561]], "relaxed_in": "r²SCAN+rVV10", "starting_structure": "a calculated one from the Alexandria database"}, "values": {"sites": {"Sr": {"Vzz_1e21_V_per_m2": -2.34, "asymmetry": 0.13, "isotope": "87Sr", "quadrupole_coupling_size_MHz": 17.2, "highest_NQR_line_MHz": 2.87}, "Au": {"Vzz_1e21_V_per_m2": -6.86, "asymmetry": 0.94, "Vzz_axis": "along c", "isotope": "197Au", "quadrupole_coupling_size_MHz": 90.8, "highest_NQR_line_MHz": 51.6}, "Np": {"Vzz_1e21_V_per_m2": null}, "Te1": {"Vzz_1e21_V_per_m2": -20.7, "asymmetry": 0.44}, "Te2": {"Vzz_1e21_V_per_m2": 29.5, "asymmetry": 0.06}}}, "ground_state": {"method": "r²SCAN+rVV10", "program": "dft", "energy_above_hull_meV_per_atom": null, "magnetic_order": "antiferromagnetic", "kind_of_order_is_decided_in_this_method": false}, "notes_on_the_results": {"notes": ["In 10²¹ V/m², Vzz comes out as −9.11 (asymmetry 0.91) at Np. That isn't given as a value, since the f shell may be partly filled, and this calculation can't be relied on for which of its orbitals are filled.", "By Löwdin's projections in the DFT code, Au's d orbitals hold 9.74 electrons, and dxy + dx²−y² − (dxz + dyz)/2 − dz² is +0.02, with z along the axis of Vzz. These counts move charge from anions to cations, so they compare only between sites with like neighbours, and to about 0.03 electron. A positive imbalance makes Vzz more positive, but uneven p orbitals, which aren't counted, often outweigh it.", "The gradient at Au is less sure than the known error says. Those of linear gold(I) were 11 to 38% too small, and those of square-planar gold(III) up to 1.9 mm/s off, most of all where the measured one is near zero.", "Where the asymmetry is near 1, Vzz's sign and axis say little.", "The remaining notes are on the crystal's structure and ground state.", "The magnetic order is undecided, since the lowest states are too close to rank with confidence.", "The gap depends on the order: in r²SCAN+rVV10 and on the same k-points, another state, with a net moment of 4.0 μB per formula unit, has a gap that is 0.32 eV narrower.", "We don't give the energy above the hull, which is in doubt."]}, "run_times": {"this_property": ["r²SCAN+rVV10 single point with electric field gradients, 3 runs (24 atoms, 80 k-points, spin-polarised): 1.7 to 2.9 min each on 16 vCPUs (Intel Xeon), summing to 7.0 min.", "r²SCAN+rVV10 search for the lowest filling of the orbitals with electric field gradients (24 atoms, 80 k-points, spin-polarised): 16 min on 16 vCPUs (Intel Xeon).", "r²SCAN+rVV10 single point (24 atoms, 80 k-points, spin-polarised): 24 min on 16 vCPUs (Intel Xeon).", "Together these used 13 vCPU-hours."]}}